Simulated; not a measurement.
{"formula": "Tl5Br2Cl3", "space_group": "C2/m", "property": "refractive index and optical absorption", "method": {"name": "r²SCAN+rVV10 by independent particles, moved to HSE06's gap, without excitons, local fields, phonons or spin–orbit coupling", "program": "dft", "known_error": "In our tests on 54 crystals with direct gaps over 1.2 eV, it missed the refractive index measured below the gap by 3% on average, while Abbe numbers were about a quarter too high, and absorption near the edge was often only half the measured."}, "notes": ["If p, d or f levels of Tl form a band edge, spin–orbit coupling mixes them, which can shrink the spread between polarisations.", "The onsets share the error of HSE06's gap. In our tests on ten halides of Tl or Pb, HSE06 without spin–orbit coupling missed the measured gap by 0.3 eV on average, either way.", "In our tests on five halides of Tl or Pb, HSE06's gap with the coupling was 0.4 to 1.0 eV narrower than the measured one.", "Coordinates of k are in the reciprocal axes of the conventional cell.", "The remaining notes are on the crystal's structure and ground state.", "Without spin–orbit coupling, the gap in r²SCAN+rVV10 of a halide of Tl or Pb is typically about 10% too narrow.", "With spin–orbit coupling a gap in r²SCAN+rVV10 is usually too narrow, so it needn't be nearer the real one than the gap without."], "caution": "Some of these results are doubtful; see the notes after them.", "values": {"refractive_index_at_long_wavelengths": 2.16, "electronic_permittivity": 4.65, "refractive_index_at_589_nm": 2.27, "refractive_index_at_589_nm_by_polarisation": {"along b": 2.24, "at 8° from a": 2.28, "nearly perpendicular to the ab plane": 2.29}, "birefringence_at_long_wavelengths": 0.032, "birefringence_at_589_nm": 0.042, "abbe_number": 13, "onset_of_direct_absorption_at_1_per_μm_eV": 2.96, "onset_above_band_gap_eV": 0.14, "onset_of_direct_absorption_at_10_per_μm_eV": 3.69, "direct_absorption_at_589_nm_per_μm": 0, "efficiency_of_an_ideal_solar_cell_0.5_μm_thick_by_direct_absorption_percent": 4.7}, "structure": {"cell": {"a": 16.414, "b": 4.39, "c": 11.535, "beta": 126.65}, "sites": [["Tl", "2a", 0, 0, 0], ["Tl", "4i", 0.0996, 0, 0.4222], ["Tl", "4i", 0.2872, 0, 0.1992], ["Br", "4i", 0.3498, 0, 0.7404], ["Cl", "2d", 0, 0.5, 0.5], ["Cl", "4i", 0.1156, 0, 0.8617]], "relaxed_in": "r²SCAN+rVV10", "starting_structure": "a calculated one from the Alexandria database"}, "ground_state": {"method": "r²SCAN+rVV10", "program": "dft", "energy_above_hull_meV_per_atom": 47, "magnetic_order": "none"}, "notes_on_the_results": {"notes": ["Every transition is moved up by 0.41 eV, which makes the least direct gap 2.88 eV, as in HSE06. The band gap in HSE06 is 2.83 eV, and without phonons nothing is absorbed between the two.", "The transition across r²SCAN+rVV10's least direct gap, at the zone-boundary point k = (1, 0, −0.5), is allowed: its Kane energy 2|p|²/m is 1.70 eV, as a mean over polarisations.", "Some polarisation reaches 1 per μm at 2.91 eV, and at 3.44 eV all of them do, a spread of 0.53 eV. The first polarisation lies at 18° from c and the last along b, 90° apart.", "Up to 10 eV, the mean ε₂, smoothed by 0.1 eV, has a peak of 7.4 at 6.1 eV.", "Sunlight (AM1.5G) offers 2.9 mA/cm² above the band gap of 2.83 eV, of which a film 500 nm thick on a mirror, with no reflection at its front, absorbs 2.0 by direct transitions. With only the radiative loss of a perfect absorber with that gap, a film's efficiency would be 4.7%.", "Spin–orbit coupling, which is left out, narrows the least direct gap by 0.22 eV, and may move the onsets by as much. The Abbe number would be lower, with the edge so near to blue light."]}, "run_times": {"this_property": ["HSE06 single point with band energies (10 atoms, 36 k-points, bands at 7 k-points): 24 s on 16 vCPUs (AMD EPYC).", "r²SCAN+rVV10 single point with independent-particle optics (10 atoms, 60 k-points, 108 bands, k·p interpolation between the k-points): 55 s on 4 vCPUs (AMD EPYC).", "r²SCAN+rVV10 single point with independent-particle optics (10 atoms, 60 k-points, 1 k-point for the optics, 21 empty bands): 24 s on 4 vCPUs (AMD EPYC).", "Together these used 12 vCPU-minutes."]}}